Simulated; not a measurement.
{"material": "amorphous Ba₂Ta₂O₇ on GaN", "family": "amorphous insulators on GaN and silicon carbide", "design": {"channel": "GaN", "host": "Ba", "guest": "Ta", "share": 0.5, "nitrogen": 0}, "what": "one periodic stack of amorphous Ba₂Ta₂O₇ and GaN(0001), with two interfaces", "formula": "Ba18Ga120Ta18H18N120O72", "method": "Quenched from the melt with the learned potential PET-MAD, and partly relaxed in r²SCAN with the channel's inner planes held. The barriers use this stack's line-up, HSE06 edges for the channel, and dielectric-dependent PBE0 edges for the vibrating glass. The channel is two mirrored halves, whose backs are capped with hydrogen and face each other across a gap.", "check_against_measurements": {"summary": "Barriers for holes were compared with 18 photoemission values from three groups, mostly of simple oxides on GaN. A change of insulator within one group's values was 0.63 eV off, against 1.03 eV for predicting no change, but among the metal oxides alone it was hardly better than predicting no change. Barriers for electrons failed the same check (1.6 eV off, no better than no change), and oxynitrides, the interface's own dipole and the other properties are unchecked.", "properties": {"barrier for holes": {"bar": "missed, with an error in a change of 0.63 eV, where 0.5 was allowed and predicting no change gives 1.03", "least_change_taken_as_resolved": "0.65 eV"}}, "failed": {"barrier for electrons": "an error in a change of 1.63 eV, against a bar of 0.50 and 1.60 for predicting no change"}}, "known_limit": "Against 12 measured cases on GaN and SiC, ten of this method's conduction edges were within about 0.8 eV, as often high as low. MgO's was about 3 eV too low, and that of an oxide of Al and Ti 1.5 eV too high. So a change in the barrier for electrons between insulators was no better than predicting none.", "caveats": ["By our own rule, a cell is partly crystallised if its cations' strongest Bragg peak is over half a perfect crystal's. Glassy ones have 0.15 to 0.4 of it, and some lie between.", "The hybrid's gaps of these glasses can miss those of real films by about 2 eV either way. Silica's is 9.9 eV against a measured 8.9 (Afanas'ev and Stesmans, 2000), and MgO's barriers on GaN are 2.3 eV for holes and 0.1 for electrons, against a measured 1.2 and 2.8 (Supardan and colleagues, 2019)."], "against_photoemission": "This very pair wasn't compared. In the check's Ta₂O₅ on GaN, the insulator's conduction edge over the channel's valence edge is 0.78 eV above one group's measured value, and the barrier for holes is 0.44 eV above one group's measured value. This design may miss by another amount.", "quench_ps": 13.8, "partly_crystallised": false, "strongest_bragg_peak_of_the_cations": 0.222, "barriers_ev": {"electrons": 1.775, "holes": 1.288}, "r2scan_gap_at_one_k_point_ev": 2.265, "largest_force_left_ev_angstrom": 0.666, "structure_from_learned_potential": {"lattice_angstrom": [[9.567, 5.524, 0.0], [-9.567, 5.524, 0.0], [0.0, 0.0, 50.834]], "sites_fractional": [["Ga", 0.9803, 0.4843, 0.5507], ["Ga", 0.1649, 0.8352, 0.5541], ["Ga", 0.0009, 0.0115, 0.5549], ["Ga", 0.1748, 0.3324, 0.5541], ["Ga", 0.3282, 0.6667, 0.5519], ["Ga", 0.3446, 0.1726, 0.5502], ["Ga", 0.5061, 0.5051, 0.5429], ["Ga", 0.6629, 0.8307, 0.5548], ["Ga", 0.4917, 0.9946, 0.5548], ["Ga", 0.6752, 0.3317, 0.5511], ["Ga", 0.8345, 0.6638, 0.5546], ["Ga", 0.8317, 0.1839, 0.5507], ["N", 0.1551, 0.6606, 0.5411], ["N", 0.3305, 0.9968, 0.5394], ["N", 0.1736, 0.1682, 0.5397], ["N", 0.3356, 0.5028, 0.5394], ["N", 0.4963, 0.8319, 0.5403], ["N", 0.5103, 0.341, 0.5371], ["N", 0.674, 0.6729, 0.5391], ["N", 0.8294, 0.0072, 0.5417], ["N", 0.6535, 0.1562, 0.5387], ["N", 0.83, 0.5033, 0.5371], ["N", 0.9984, 0.839, 0.542], ["N", 0.0108, 0.3344, 0.5391], ["Ga", 0.1645, 0.6664, 0.5017], ["Ga", 0.3333, 0.9985, 0.5012], ["Ga", 0.1668, 0.1661, 0.5014], ["Ga", 0.3308, 0.5001, 0.5002], ["Ga", 0.5004, 0.8342, 0.5018], ["Ga", 0.5014, 0.3323, 0.4992], ["Ga", 0.6712, 0.6706, 0.5003], ["Ga", 0.8329, 0.0008, 0.5022], ["Ga", 0.664, 0.1643, 0.5006], ["Ga", 0.8327, 0.5011, 0.5], ["Ga", 0.0002, 0.8345, 0.5026], ["Ga", 0.0018, 0.3334, 0.5007], ["N", 0.0, 0.5, 0.4883], ["N", 0.1667, 0.8333, 0.4883], ["N", 0.0, 0.0, 0.4883], ["N", 0.1667, 0.3333, 0.4883], ["N", 0.3333, 0.6667, 0.4883], ["N", 0.3333, 0.1667, 0.4883], ["N", 0.5, 0.5, 0.4883], ["N", 0.6667, 0.8333, 0.4883], ["N", 0.5, 0.0, 0.4883], ["N", 0.6667, 0.3333, 0.4883], ["N", 0.8333, 0.6667, 0.4883], ["N", 0.8333, 0.1667, 0.4883], ["Ga", 0.0, 0.5, 0.4498], ["Ga", 0.1667, 0.8333, 0.4498], ["Ga", 0.0, 0.0, 0.4498], ["Ga", 0.1667, 0.3333, 0.4498], ["Ga", 0.3333, 0.6667, 0.4498], ["Ga", 0.3333, 0.1667, 0.4498], ["Ga", 0.5, 0.5, 0.4498], ["Ga", 0.6667, 0.8333, 0.4498], ["Ga", 0.5, 0.0, 0.4498], ["Ga", 0.6667, 0.3333, 0.4498], ["Ga", 0.8333, 0.6667, 0.4498], ["Ga", 0.8333, 0.1667, 0.4498], ["N", 0.1667, 0.6667, 0.4372], ["N", 0.3333, 1.0, 0.4372], ["N", 0.1667, 0.1667, 0.4372], ["N", 0.3333, 0.5, 0.4372], ["N", 0.5, 0.8333, 0.4372], ["N", 0.5, 0.3333, 0.4372], ["N", 0.6667, 0.6667, 0.4372], ["N", 0.8333, 1.0, 0.4372], ["N", 0.6667, 0.1667, 0.4372], ["N", 0.8333, 0.5, 0.4372], ["N", 0.0, 0.8333, 0.4372], ["N", 1.0, 0.3333, 0.4372], ["Ga", 0.1667, 0.6667, 0.3987], ["Ga", 0.3333, 1.0, 0.3987], ["Ga", 0.1667, 0.1667, 0.3987], ["Ga", 0.3333, 0.5, 0.3987], ["Ga", 0.5, 0.8333, 0.3987], ["Ga", 0.5, 0.3333, 0.3987], ["Ga", 0.6667, 0.6667, 0.3987], ["Ga", 0.8333, 1.0, 0.3987], ["Ga", 0.6667, 0.1667, 0.3987], ["Ga", 0.8333, 0.5, 0.3987], ["Ga", 0.0, 0.8333, 0.3987], ["Ga", 1.0, 0.3333, 0.3987], ["N", 0.0, 0.5, 0.3861], ["N", 0.1667, 0.8333, 0.3861], ["N", 0.0, 0.0, 0.3861], ["N", 0.1667, 0.3333, 0.3861], ["N", 0.3333, 0.6667, 0.3861], ["N", 0.3333, 0.1667, 0.3861], ["N", 0.5, 0.5, 0.3861], ["N", 0.6667, 0.8333, 0.3861], ["N", 0.5, 0.0, 0.3861], ["N", 0.6667, 0.3333, 0.3861], ["N", 0.8333, 0.6667, 0.3861], ["N", 0.8333, 0.1667, 0.3861], ["Ga", 0.0, 0.5, 0.3476], ["Ga", 0.1667, 0.8333, 0.3476], ["Ga", 0.0, 0.0, 0.3476], ["Ga", 0.1667, 0.3333, 0.3476], ["Ga", 0.3333, 0.6667, 0.3476], ["Ga", 0.3333, 0.1667, 0.3476], ["Ga", 0.5, 0.5, 0.3476], ["Ga", 0.6667, 0.8333, 0.3476], ["Ga", 0.5, 0.0, 0.3476], ["Ga", 0.6667, 0.3333, 0.3476], ["Ga", 0.8333, 0.6667, 0.3476], ["Ga", 0.8333, 0.1667, 0.3476], ["N", 0.1667, 0.6667, 0.335], ["N", 0.3333, 1.0, 0.335], ["N", 0.1667, 0.1667, 0.335], ["N", 0.3333, 0.5, 0.335], ["N", 0.5, 0.8333, 0.335], ["N", 0.5, 0.3333, 0.335], ["N", 0.6667, 0.6667, 0.335], ["N", 0.8333, 1.0, 0.335], ["N", 0.6667, 0.1667, 0.335], ["N", 0.8333, 0.5, 0.335], ["N", 0.0, 0.8333, 0.335], ["N", 1.0, 0.3333, 0.335], ["H", 0.3333, 1.0, 0.3149], ["H", 0.1667, 0.1667, 0.3149], ["H", 0.3333, 0.5, 0.3149], ["H", 0.5, 0.8333, 0.3149], ["H", 0.6667, 0.6667, 0.3149], ["H", 0.6667, 0.1667, 0.3149], ["H", 0.8333, 0.5, 0.3149], ["H", 0.0, 0.8333, 0.3149], ["H", 1.0, 0.3333, 0.3149], ["Ga", 0.0056, 0.5002, 0.9999], ["Ga", 0.1664, 0.8281, 0.0021], ["Ga", 0.0013, 0.0052, 0.9985], ["Ga", 0.1772, 0.3529, 0.0011], ["Ga", 0.3224, 0.644, 0.0014], ["Ga", 0.3286, 0.1582, 0.998], ["Ga", 0.5054, 0.4979, 0.9993], ["Ga", 0.6629, 0.8272, 0.9989], ["Ga", 0.4975, 0.9967, 0.999], ["Ga", 0.6678, 0.3301, 0.0014], ["Ga", 0.8357, 0.6646, 0.0001], ["Ga", 0.8316, 0.1631, 0.9998], ["N", 0.1658, 0.6627, 0.014], ["N", 0.3326, 0.9972, 0.0129], ["N", 0.1688, 0.1739, 0.0108], ["N", 0.3493, 0.4982, 0.0162], ["N", 0.4929, 0.8246, 0.0103], ["N", 0.4975, 0.3259, 0.0112], ["N", 0.6702, 0.6662, 0.0126], ["N", 0.83, 0.9957, 0.0113], ["N", 0.6643, 0.16, 0.0127], ["N", 0.8359, 0.4991, 0.0128], ["N", 0.0014, 0.8367, 0.0115], ["N", 0.9977, 0.3296, 0.0126], ["Ga", 0.1663, 0.6657, 0.0518], ["Ga", 0.334, 0.0005, 0.0511], ["Ga", 0.1677, 0.1681, 0.0501], ["Ga", 0.3356, 0.4997, 0.0528], ["Ga", 0.4991, 0.8321, 0.0501], ["Ga", 0.4988, 0.3325, 0.0503], ["Ga", 0.6664, 0.6662, 0.0508], ["Ga", 0.8329, 0.9993, 0.0504], ["Ga", 0.6663, 0.1655, 0.0511], ["Ga", 0.8341, 0.5003, 0.0511], ["Ga", 0.9997, 0.834, 0.0507], ["Ga", 0.9995, 0.3329, 0.051], ["N", 0.0, 0.5, 0.0637], ["N", 0.1667, 0.8333, 0.0637], ["N", 0.0, 0.0, 0.0637], ["N", 0.1667, 0.3333, 0.0637], ["N", 0.3333, 0.6667, 0.0637], ["N", 0.3333, 0.1667, 0.0637], ["N", 0.5, 0.5, 0.0637], ["N", 0.6667, 0.8333, 0.0637], ["N", 0.5, 0.0, 0.0637], ["N", 0.6667, 0.3333, 0.0637], ["N", 0.8333, 0.6667, 0.0637], ["N", 0.8333, 0.1667, 0.0637], ["Ga", 0.0, 0.5, 0.1022], ["Ga", 0.1667, 0.8333, 0.1022], ["Ga", 0.0, 0.0, 0.1022], ["Ga", 0.1667, 0.3333, 0.1022], ["Ga", 0.3333, 0.6667, 0.1022], ["Ga", 0.3333, 0.1667, 0.1022], ["Ga", 0.5, 0.5, 0.1022], ["Ga", 0.6667, 0.8333, 0.1022], ["Ga", 0.5, 0.0, 0.1022], ["Ga", 0.6667, 0.3333, 0.1022], ["Ga", 0.8333, 0.6667, 0.1022], ["Ga", 0.8333, 0.1667, 0.1022], ["N", 0.1667, 0.6667, 0.1148], ["N", 0.3333, 1.0, 0.1148], ["N", 0.1667, 0.1667, 0.1148], ["N", 0.3333, 0.5, 0.1148], ["N", 0.5, 0.8333, 0.1148], ["N", 0.5, 0.3333, 0.1148], ["N", 0.6667, 0.6667, 0.1148], ["N", 0.8333, 1.0, 0.1148], ["N", 0.6667, 0.1667, 0.1148], ["N", 0.8333, 0.5, 0.1148], ["N", 0.0, 0.8333, 0.1148], ["N", 1.0, 0.3333, 0.1148], ["Ga", 0.1667, 0.6667, 0.1533], ["Ga", 0.3333, 1.0, 0.1533], ["Ga", 0.1667, 0.1667, 0.1533], ["Ga", 0.3333, 0.5, 0.1533], ["Ga", 0.5, 0.8333, 0.1533], ["Ga", 0.5, 0.3333, 0.1533], ["Ga", 0.6667, 0.6667, 0.1533], ["Ga", 0.8333, 1.0, 0.1533], ["Ga", 0.6667, 0.1667, 0.1533], ["Ga", 0.8333, 0.5, 0.1533], ["Ga", 0.0, 0.8333, 0.1533], ["Ga", 1.0, 0.3333, 0.1533], ["N", 0.0, 0.5, 0.1659], ["N", 0.1667, 0.8333, 0.1659], ["N", 0.0, 0.0, 0.1659], ["N", 0.1667, 0.3333, 0.1659], ["N", 0.3333, 0.6667, 0.1659], ["N", 0.3333, 0.1667, 0.1659], ["N", 0.5, 0.5, 0.1659], ["N", 0.6667, 0.8333, 0.1659], ["N", 0.5, 0.0, 0.1659], ["N", 0.6667, 0.3333, 0.1659], ["N", 0.8333, 0.6667, 0.1659], ["N", 0.8333, 0.1667, 0.1659], ["Ga", 0.0, 0.5, 0.2044], ["Ga", 0.1667, 0.8333, 0.2044], ["Ga", 0.0, 0.0, 0.2044], ["Ga", 0.1667, 0.3333, 0.2044], ["Ga", 0.3333, 0.6667, 0.2044], ["Ga", 0.3333, 0.1667, 0.2044], ["Ga", 0.5, 0.5, 0.2044], ["Ga", 0.6667, 0.8333, 0.2044], ["Ga", 0.5, 0.0, 0.2044], ["Ga", 0.6667, 0.3333, 0.2044], ["Ga", 0.8333, 0.6667, 0.2044], ["Ga", 0.8333, 0.1667, 0.2044], ["N", 0.1667, 0.6667, 0.217], ["N", 0.3333, 1.0, 0.217], ["N", 0.1667, 0.1667, 0.217], ["N", 0.3333, 0.5, 0.217], ["N", 0.5, 0.8333, 0.217], ["N", 0.5, 0.3333, 0.217], ["N", 0.6667, 0.6667, 0.217], ["N", 0.8333, 1.0, 0.217], ["N", 0.6667, 0.1667, 0.217], ["N", 0.8333, 0.5, 0.217], ["N", 0.0, 0.8333, 0.217], ["N", 1.0, 0.3333, 0.217], ["H", 0.3333, 1.0, 0.237], ["H", 0.1667, 0.1667, 0.237], ["H", 0.3333, 0.5, 0.237], ["H", 0.5, 0.8333, 0.237], ["H", 0.6667, 0.6667, 0.237], ["H", 0.6667, 0.1667, 0.237], ["H", 0.8333, 0.5, 0.237], ["H", 0.0, 0.8333, 0.237], ["H", 1.0, 0.3333, 0.237], ["O", 0.4448, 0.2218, 0.8794], ["Ta", 0.4594, 0.9292, 0.6696], ["Ta", 0.685, 0.6732, 0.9445], ["Ta", 0.3103, 0.9187, 0.9437], ["Ba", 0.9909, 0.8432, 0.6195], ["Ba", 0.9825, 0.7936, 0.8876], ["O", 0.1753, 0.7978, 0.9662], ["Ba", 0.8642, 0.0002, 0.6878], ["O", 0.2181, 0.4997, 0.9762], ["O", 0.7008, 0.0267, 0.736], ["O", 0.3322, 0.8036, 0.9203], ["Ba", 0.8401, 0.4436, 0.6215], ["Ta", 0.9051, 0.3808, 0.886], ["O", 0.0092, 0.0367, 0.9624], ["O", 0.3765, 0.9945, 0.8422], ["O", 0.2119, 0.3353, 0.5889], ["O", 0.3076, 0.2172, 0.825], ["O", 0.2274, 0.4168, 0.8169], ["O", 0.4218, 0.7671, 0.638], ["O", 0.2463, 0.2811, 0.9274], ["Ta", 0.6635, 0.5859, 0.6777], ["O", 0.606, 0.2486, 0.8239], ["O", 0.2241, 0.244, 0.7158], ["O", 0.4017, 0.3377, 0.7786], ["O", 0.9939, 0.265, 0.7581], ["O", 0.1285, 0.6486, 0.6311], ["O", 0.2005, 0.8555, 0.5904], ["O", 0.0226, 0.0522, 0.9056], ["O", 0.11, 0.9713, 0.8509], ["O", 0.4814, 0.9881, 0.5922], ["Ba", 0.515, 0.722, 0.7356], ["O", 0.8413, 0.6215, 0.5887], ["O", 0.4444, 0.0619, 0.6897], ["Ba", 0.3777, 0.7848, 0.87], ["O", 0.8239, 0.1762, 0.9628], ["O", 0.5571, 0.2381, 0.6321], ["Ba", 0.7702, 0.0067, 0.9181], ["O", 0.7496, 0.8364, 0.7625], ["O", 0.8424, 0.0592, 0.7951], ["O", 0.7334, 0.3377, 0.8646], ["O", 0.683, 0.3264, 0.9653], ["O", 0.2263, 0.4981, 0.7245], ["O", 0.6273, 0.2751, 0.7615], ["Ba", 0.6931, 0.2338, 0.7132], ["Ta", 0.5236, 0.2662, 0.7892], ["Ta", 0.8371, 0.0299, 0.7581], ["O", 0.522, 0.5122, 0.9629], ["O", 0.0984, 0.9511, 0.7958], ["Ta", 0.0894, 0.2102, 0.6192], ["O", 0.6263, 0.4678, 0.8061], ["O", 0.6441, 0.792, 0.5894], ["O", 0.8214, 0.6613, 0.9636], ["O", 0.8976, 0.5223, 0.8229], ["O", 0.2986, 0.1061, 0.9622], ["O", 0.6358, 0.4227, 0.6935], ["Ba", 0.2113, 0.0656, 0.7511], ["O", 0.4915, 0.5265, 0.6617], ["O", 0.2176, 0.3416, 0.6433], ["Ta", 0.8401, 0.3398, 0.947], ["O", 0.4013, 0.7843, 0.693], ["Ta", 0.2887, 0.773, 0.6139], ["Ba", 0.2252, 0.5198, 0.9283], ["O", 0.312, 0.6617, 0.5881], ["Ta", 0.5312, 0.1508, 0.8599], ["Ba", 0.968, 0.3206, 0.8077], ["Ta", 0.55, 0.5922, 0.8763], ["Ba", 0.3609, 0.2473, 0.6726], ["Ta", 0.1021, 0.3089, 0.7264], ["O", 0.9815, 0.0506, 0.6424], ["O", 0.657, 0.8098, 0.9617], ["Ba", 0.4517, 0.5504, 0.6121], ["O", 0.4928, 0.6301, 0.7976], ["O", 0.9532, 0.2598, 0.6182], ["Ba", 0.7699, 0.8055, 0.81], ["O", 0.795, 0.7943, 0.9179], ["O", 0.8025, 0.6443, 0.6523], ["O", 0.0004, 0.0478, 0.59], ["O", 0.8245, 0.3306, 0.5743], ["O", 0.5809, 0.0487, 0.8812], ["O", 0.6513, 0.0154, 0.6661], ["O", 0.6125, 0.7746, 0.8683], ["Ta", 0.139, 0.094, 0.9345], ["O", 0.482, 0.0003, 0.9622], ["Ta", 0.7291, 0.4621, 0.8363], ["Ta", 0.4107, 0.1109, 0.6126], ["O", 0.3458, 0.9452, 0.6386], ["Ba", 0.2266, 0.538, 0.6717], ["Ta", 0.4037, 0.4518, 0.8098], ["O", 0.2587, 0.1286, 0.6227], ["Ta", 0.2302, 0.0264, 0.8222], ["O", 0.0329, 0.5663, 0.8858], ["O", 0.7401, 0.605, 0.859], ["O", 0.9796, 0.4962, 0.9631], ["O", 0.4503, 0.2137, 0.5807], ["O", 0.7593, 0.3577, 0.915], ["O", 0.4733, 0.4698, 0.8461], ["Ba", 0.7217, 0.0094, 0.616], ["O", 0.6925, 0.7297, 0.7006], ["O", 0.3818, 0.0783, 0.7901], ["O", 0.9821, 0.0485, 0.7352], ["O", 0.5872, 0.5523, 0.9116], ["Ba", 0.1955, 0.2552, 0.8683], ["O", 0.977, 0.2794, 0.6995], ["O", 0.9605, 0.3189, 0.9179], ["Ba", 0.5023, 0.3021, 0.9297], ["O", 0.2184, 0.9832, 0.9191], ["O", 0.3668, 0.5484, 0.8844], ["O", 0.9678, 0.2937, 0.8633]]}, "structure_after_r2scan": {"lattice_angstrom": [[9.567, 5.524, 0.0], [-9.567, 5.524, 0.0], [0.0, 0.0, 50.834]], "sites_fractional": [["Ga", 0.982, 0.4854, 0.5508], ["Ga", 0.1661, 0.8347, 0.5546], ["Ga", 0.9991, 0.0091, 0.5547], ["Ga", 0.1706, 0.3301, 0.554], ["Ga", 0.3281, 0.6661, 0.553], ["Ga", 0.3385, 0.1704, 0.5506], ["Ga", 0.5068, 0.5035, 0.5441], ["Ga", 0.6607, 0.8281, 0.5553], ["Ga", 0.4941, 0.9986, 0.554], ["Ga", 0.6822, 0.3351, 0.5501], ["Ga", 0.8341, 0.663, 0.5542], ["Ga", 0.8319, 0.183, 0.5509], ["N", 0.1569, 0.6612, 0.5413], ["N", 0.3301, 0.9979, 0.5396], ["N", 0.1699, 0.1671, 0.5394], ["N", 0.3356, 0.5016, 0.5402], ["N", 0.4948, 0.8317, 0.5407], ["N", 0.5105, 0.3375, 0.5384], ["N", 0.673, 0.6718, 0.539], ["N", 0.8277, 0.0052, 0.5418], ["N", 0.6564, 0.1584, 0.5379], ["N", 0.8336, 0.5055, 0.5364], ["N", 0.9996, 0.8384, 0.5421], ["N", 0.0091, 0.3342, 0.5388], ["Ga", 0.1646, 0.6665, 0.502], ["Ga", 0.3331, 0.9987, 0.5014], ["Ga", 0.1661, 0.166, 0.5014], ["Ga", 0.331, 0.5002, 0.5008], ["Ga", 0.5, 0.834, 0.5021], ["Ga", 0.5016, 0.3321, 0.4999], ["Ga", 0.6709, 0.6704, 0.5006], ["Ga", 0.8324, 0.0006, 0.5024], ["Ga", 0.6646, 0.1644, 0.5003], ["Ga", 0.8335, 0.5015, 0.4996], ["Ga", 0.0005, 0.8346, 0.5027], ["Ga", 0.0016, 0.3335, 0.5007], ["N", 0.0, 0.5, 0.4883], ["N", 0.1667, 0.8333, 0.4883], ["N", 0.0, 0.0, 0.4883], ["N", 0.1667, 0.3333, 0.4883], ["N", 0.3333, 0.6667, 0.4883], ["N", 0.3333, 0.1667, 0.4883], ["N", 0.5, 0.5, 0.4883], ["N", 0.6667, 0.8333, 0.4883], ["N", 0.5, 0.0, 0.4883], ["N", 0.6667, 0.3333, 0.4883], ["N", 0.8333, 0.6667, 0.4883], ["N", 0.8333, 0.1667, 0.4883], ["Ga", 0.0, 0.5, 0.4498], ["Ga", 0.1667, 0.8333, 0.4498], ["Ga", 0.0, 0.0, 0.4498], ["Ga", 0.1667, 0.3333, 0.4498], ["Ga", 0.3333, 0.6667, 0.4498], ["Ga", 0.3333, 0.1667, 0.4498], ["Ga", 0.5, 0.5, 0.4498], ["Ga", 0.6667, 0.8333, 0.4498], ["Ga", 0.5, 0.0, 0.4498], ["Ga", 0.6667, 0.3333, 0.4498], ["Ga", 0.8333, 0.6667, 0.4498], ["Ga", 0.8333, 0.1667, 0.4498], ["N", 0.1667, 0.6667, 0.4372], ["N", 0.3333, 1.0, 0.4372], ["N", 0.1667, 0.1667, 0.4372], ["N", 0.3333, 0.5, 0.4372], ["N", 0.5, 0.8333, 0.4372], ["N", 0.5, 0.3333, 0.4372], ["N", 0.6667, 0.6667, 0.4372], ["N", 0.8333, 1.0, 0.4372], ["N", 0.6667, 0.1667, 0.4372], ["N", 0.8333, 0.5, 0.4372], ["N", 0.0, 0.8333, 0.4372], ["N", 1.0, 0.3333, 0.4372], ["Ga", 0.1667, 0.6667, 0.3987], ["Ga", 0.3333, 1.0, 0.3987], ["Ga", 0.1667, 0.1667, 0.3987], ["Ga", 0.3333, 0.5, 0.3987], ["Ga", 0.5, 0.8333, 0.3987], ["Ga", 0.5, 0.3333, 0.3987], ["Ga", 0.6667, 0.6667, 0.3987], ["Ga", 0.8333, 1.0, 0.3987], ["Ga", 0.6667, 0.1667, 0.3987], ["Ga", 0.8333, 0.5, 0.3987], ["Ga", 0.0, 0.8333, 0.3987], ["Ga", 1.0, 0.3333, 0.3987], ["N", 0.0, 0.5, 0.3861], ["N", 0.1667, 0.8333, 0.3861], ["N", 0.0, 0.0, 0.3861], ["N", 0.1667, 0.3333, 0.3861], ["N", 0.3333, 0.6667, 0.3861], ["N", 0.3333, 0.1667, 0.3861], ["N", 0.5, 0.5, 0.3861], ["N", 0.6667, 0.8333, 0.3861], ["N", 0.5, 0.0, 0.3861], ["N", 0.6667, 0.3333, 0.3861], ["N", 0.8333, 0.6667, 0.3861], ["N", 0.8333, 0.1667, 0.3861], ["Ga", 0.0, 0.5, 0.3476], ["Ga", 0.1667, 0.8333, 0.3476], ["Ga", 0.0, 0.0, 0.3476], ["Ga", 0.1667, 0.3333, 0.3476], ["Ga", 0.3333, 0.6667, 0.3476], ["Ga", 0.3333, 0.1667, 0.3476], ["Ga", 0.5, 0.5, 0.3476], ["Ga", 0.6667, 0.8333, 0.3476], ["Ga", 0.5, 0.0, 0.3476], ["Ga", 0.6667, 0.3333, 0.3476], ["Ga", 0.8333, 0.6667, 0.3476], ["Ga", 0.8333, 0.1667, 0.3476], ["N", 0.1667, 0.6667, 0.335], ["N", 0.3333, 1.0, 0.335], ["N", 0.1667, 0.1667, 0.335], ["N", 0.3333, 0.5, 0.335], ["N", 0.5, 0.8333, 0.335], ["N", 0.5, 0.3333, 0.335], ["N", 0.6667, 0.6667, 0.335], ["N", 0.8333, 1.0, 0.335], ["N", 0.6667, 0.1667, 0.335], ["N", 0.8333, 0.5, 0.335], ["N", 0.0, 0.8333, 0.335], ["N", 1.0, 0.3333, 0.335], ["H", 0.3333, 1.0, 0.3149], ["H", 0.1667, 0.1667, 0.3149], ["H", 0.3333, 0.5, 0.3149], ["H", 0.5, 0.8333, 0.3149], ["H", 0.6667, 0.6667, 0.3149], ["H", 0.6667, 0.1667, 0.3149], ["H", 0.8333, 0.5, 0.3149], ["H", 0.0, 0.8333, 0.3149], ["H", 1.0, 0.3333, 0.3149], ["Ga", 0.0015, 0.5001, 0.9997], ["Ga", 0.1663, 0.828, 0.0018], ["Ga", 0.0008, 0.0065, 0.9999], ["Ga", 0.1779, 0.356, 0.0002], ["Ga", 0.3227, 0.6458, 0.0009], ["Ga", 0.3259, 0.1591, 0.9985], ["Ga", 0.5049, 0.4996, 0.9998], ["Ga", 0.6616, 0.8283, 0.9986], ["Ga", 0.496, 0.999, 0.9988], ["Ga", 0.6674, 0.3325, 0.0006], ["Ga", 0.836, 0.6684, 0.999], ["Ga", 0.8319, 0.1633, 0.0001], ["N", 0.1646, 0.662, 0.0137], ["N", 0.331, 0.9978, 0.013], ["N", 0.1683, 0.1767, 0.0113], ["N", 0.3481, 0.4999, 0.0161], ["N", 0.4923, 0.827, 0.0102], ["N", 0.497, 0.3269, 0.0112], ["N", 0.6708, 0.6682, 0.0124], ["N", 0.8279, 0.9956, 0.0118], ["N", 0.6644, 0.1625, 0.0123], ["N", 0.8345, 0.5022, 0.0124], ["N", 0.0018, 0.8372, 0.0115], ["N", 0.9983, 0.3316, 0.0122], ["Ga", 0.1661, 0.6657, 0.0516], ["Ga", 0.3337, 0.0004, 0.0511], ["Ga", 0.1679, 0.1691, 0.0503], ["Ga", 0.3354, 0.4998, 0.0527], ["Ga", 0.4988, 0.8323, 0.05], ["Ga", 0.4989, 0.3327, 0.0503], ["Ga", 0.6668, 0.6667, 0.0507], ["Ga", 0.8323, 0.9992, 0.0507], ["Ga", 0.666, 0.1658, 0.0508], ["Ga", 0.8338, 0.5008, 0.0508], ["Ga", 0.9995, 0.8336, 0.0507], ["Ga", 0.9998, 0.3331, 0.0508], ["N", 0.0, 0.5, 0.0637], ["N", 0.1667, 0.8333, 0.0637], ["N", 0.0, 0.0, 0.0637], ["N", 0.1667, 0.3333, 0.0637], ["N", 0.3333, 0.6667, 0.0637], ["N", 0.3333, 0.1667, 0.0637], ["N", 0.5, 0.5, 0.0637], ["N", 0.6667, 0.8333, 0.0637], ["N", 0.5, 0.0, 0.0637], ["N", 0.6667, 0.3333, 0.0637], ["N", 0.8333, 0.6667, 0.0637], ["N", 0.8333, 0.1667, 0.0637], ["Ga", 0.0, 0.5, 0.1022], ["Ga", 0.1667, 0.8333, 0.1022], ["Ga", 0.0, 0.0, 0.1022], ["Ga", 0.1667, 0.3333, 0.1022], ["Ga", 0.3333, 0.6667, 0.1022], ["Ga", 0.3333, 0.1667, 0.1022], ["Ga", 0.5, 0.5, 0.1022], ["Ga", 0.6667, 0.8333, 0.1022], ["Ga", 0.5, 0.0, 0.1022], ["Ga", 0.6667, 0.3333, 0.1022], ["Ga", 0.8333, 0.6667, 0.1022], ["Ga", 0.8333, 0.1667, 0.1022], ["N", 0.1667, 0.6667, 0.1148], ["N", 0.3333, 1.0, 0.1148], ["N", 0.1667, 0.1667, 0.1148], ["N", 0.3333, 0.5, 0.1148], ["N", 0.5, 0.8333, 0.1148], ["N", 0.5, 0.3333, 0.1148], ["N", 0.6667, 0.6667, 0.1148], ["N", 0.8333, 1.0, 0.1148], ["N", 0.6667, 0.1667, 0.1148], ["N", 0.8333, 0.5, 0.1148], ["N", 0.0, 0.8333, 0.1148], ["N", 1.0, 0.3333, 0.1148], ["Ga", 0.1667, 0.6667, 0.1533], ["Ga", 0.3333, 1.0, 0.1533], ["Ga", 0.1667, 0.1667, 0.1533], ["Ga", 0.3333, 0.5, 0.1533], ["Ga", 0.5, 0.8333, 0.1533], ["Ga", 0.5, 0.3333, 0.1533], ["Ga", 0.6667, 0.6667, 0.1533], ["Ga", 0.8333, 1.0, 0.1533], ["Ga", 0.6667, 0.1667, 0.1533], ["Ga", 0.8333, 0.5, 0.1533], ["Ga", 0.0, 0.8333, 0.1533], ["Ga", 1.0, 0.3333, 0.1533], ["N", 0.0, 0.5, 0.1659], ["N", 0.1667, 0.8333, 0.1659], ["N", 0.0, 0.0, 0.1659], ["N", 0.1667, 0.3333, 0.1659], ["N", 0.3333, 0.6667, 0.1659], ["N", 0.3333, 0.1667, 0.1659], ["N", 0.5, 0.5, 0.1659], ["N", 0.6667, 0.8333, 0.1659], ["N", 0.5, 0.0, 0.1659], ["N", 0.6667, 0.3333, 0.1659], ["N", 0.8333, 0.6667, 0.1659], ["N", 0.8333, 0.1667, 0.1659], ["Ga", 0.0, 0.5, 0.2044], ["Ga", 0.1667, 0.8333, 0.2044], ["Ga", 0.0, 0.0, 0.2044], ["Ga", 0.1667, 0.3333, 0.2044], ["Ga", 0.3333, 0.6667, 0.2044], ["Ga", 0.3333, 0.1667, 0.2044], ["Ga", 0.5, 0.5, 0.2044], ["Ga", 0.6667, 0.8333, 0.2044], ["Ga", 0.5, 0.0, 0.2044], ["Ga", 0.6667, 0.3333, 0.2044], ["Ga", 0.8333, 0.6667, 0.2044], ["Ga", 0.8333, 0.1667, 0.2044], ["N", 0.1667, 0.6667, 0.217], ["N", 0.3333, 1.0, 0.217], ["N", 0.1667, 0.1667, 0.217], ["N", 0.3333, 0.5, 0.217], ["N", 0.5, 0.8333, 0.217], ["N", 0.5, 0.3333, 0.217], ["N", 0.6667, 0.6667, 0.217], ["N", 0.8333, 1.0, 0.217], ["N", 0.6667, 0.1667, 0.217], ["N", 0.8333, 0.5, 0.217], ["N", 0.0, 0.8333, 0.217], ["N", 1.0, 0.3333, 0.217], ["H", 0.3333, 1.0, 0.237], ["H", 0.1667, 0.1667, 0.237], ["H", 0.3333, 0.5, 0.237], ["H", 0.5, 0.8333, 0.237], ["H", 0.6667, 0.6667, 0.237], ["H", 0.6667, 0.1667, 0.237], ["H", 0.8333, 0.5, 0.237], ["H", 0.0, 0.8333, 0.237], ["H", 1.0, 0.3333, 0.237], ["O", 0.4085, 0.2077, 0.8812], ["Ta", 0.4362, 0.8931, 0.6714], ["Ta", 0.6757, 0.6708, 0.9446], ["Ta", 0.3018, 0.9285, 0.9435], ["Ba", 0.9718, 0.8294, 0.6201], ["Ba", 0.9893, 0.8234, 0.886], ["O", 0.1736, 0.7951, 0.9656], ["Ba", 0.853, 0.0012, 0.69], ["O", 0.228, 0.5054, 0.9747], ["O", 0.739, 0.0847, 0.7372], ["O", 0.331, 0.8304, 0.9178], ["Ba", 0.8191, 0.4283, 0.6213], ["Ta", 0.8752, 0.3827, 0.8856], ["O", 0.9998, 0.0377, 0.9646], ["O", 0.3436, 0.0151, 0.8385], ["O", 0.1896, 0.3258, 0.5891], ["O", 0.304, 0.2622, 0.8259], ["O", 0.2332, 0.4715, 0.8323], ["O", 0.379, 0.7246, 0.6421], ["O", 0.228, 0.2856, 0.928], ["Ta", 0.6495, 0.5638, 0.678], ["O", 0.5702, 0.2823, 0.8232], ["O", 0.2717, 0.1915, 0.7283], ["O", 0.3898, 0.4302, 0.7851], ["O", 0.0381, 0.263, 0.7611], ["O", 0.0922, 0.6309, 0.631], ["O", 0.1996, 0.8499, 0.5912], ["O", 0.9933, 0.0474, 0.9086], ["O", 0.0938, 0.0263, 0.8513], ["O", 0.4928, 0.013, 0.5905], ["Ba", 0.5223, 0.6822, 0.7386], ["O", 0.8329, 0.6145, 0.588], ["O", 0.4055, 0.0224, 0.6898], ["Ba", 0.3965, 0.796, 0.8585], ["O", 0.8205, 0.1723, 0.9629], ["O", 0.5279, 0.2292, 0.6331], ["Ba", 0.7363, 0.0084, 0.9107], ["O", 0.7517, 0.8645, 0.7662], ["O", 0.8395, 0.0975, 0.7965], ["O", 0.701, 0.3547, 0.8655], ["O", 0.6852, 0.3358, 0.9645], ["O", 0.2841, 0.4621, 0.7271], ["O", 0.5897, 0.3441, 0.7635], ["Ba", 0.5886, 0.2008, 0.7234], ["Ta", 0.4797, 0.3184, 0.791], ["Ta", 0.8534, 0.0595, 0.7602], ["O", 0.5253, 0.5136, 0.9633], ["O", 0.0676, 0.9543, 0.799], ["Ta", 0.0661, 0.1936, 0.6189], ["O", 0.61, 0.5169, 0.8104], ["O", 0.6331, 0.7829, 0.5896], ["O", 0.8272, 0.6802, 0.9619], ["O", 0.8744, 0.523, 0.822], ["O", 0.2876, 0.1082, 0.9628], ["O", 0.6244, 0.4027, 0.694], ["Ba", 0.1476, 0.9596, 0.7518], ["O", 0.4727, 0.5066, 0.6641], ["O", 0.2043, 0.3249, 0.6417], ["Ta", 0.8348, 0.3293, 0.9466], ["O", 0.3895, 0.7601, 0.6974], ["Ta", 0.2603, 0.7474, 0.6162], ["Ba", 0.2154, 0.5529, 0.9281], ["O", 0.3004, 0.6527, 0.5892], ["Ta", 0.5045, 0.1687, 0.8573], ["Ba", 0.986, 0.3514, 0.8086], ["Ta", 0.5879, 0.6466, 0.8828], ["Ba", 0.3284, 0.2184, 0.6727], ["Ta", 0.1556, 0.2724, 0.7315], ["O", 0.9544, 0.0367, 0.6426], ["O", 0.6471, 0.8066, 0.9618], ["Ba", 0.4253, 0.5225, 0.6134], ["O", 0.4853, 0.699, 0.816], ["O", 0.9306, 0.2437, 0.618], ["Ba", 0.7757, 0.8592, 0.8168], ["O", 0.7376, 0.781, 0.9124], ["O", 0.7791, 0.6179, 0.6511], ["O", 0.9939, 0.0381, 0.5899], ["O", 0.8254, 0.3333, 0.5739], ["O", 0.5657, 0.058, 0.872], ["O", 0.6263, 0.981, 0.6677], ["O", 0.6444, 0.8228, 0.8675], ["Ta", 0.1215, 0.0988, 0.9358], ["O", 0.4736, 0.0078, 0.9624], ["Ta", 0.7166, 0.4892, 0.8374], ["Ta", 0.3905, 0.0965, 0.6128], ["O", 0.3467, 0.9265, 0.6375], ["Ba", 0.2264, 0.5061, 0.6772], ["Ta", 0.4073, 0.5112, 0.8209], ["O", 0.2286, 0.088, 0.6264], ["Ta", 0.2111, 0.0646, 0.8222], ["O", 0.988, 0.5711, 0.8856], ["O", 0.7607, 0.6473, 0.8593], ["O", 0.9754, 0.4884, 0.9632], ["O", 0.4024, 0.2114, 0.5841], ["O", 0.7245, 0.295, 0.9144], ["O", 0.4873, 0.5, 0.8554], ["Ba", 0.6999, 0.9939, 0.6174], ["O", 0.6951, 0.7106, 0.7014], ["O", 0.3415, 0.1271, 0.787], ["O", 0.9862, 0.0428, 0.7366], ["O", 0.5987, 0.537, 0.9124], ["Ba", 0.1951, 0.2825, 0.8727], ["O", 0.0765, 0.2521, 0.6984], ["O", 0.9658, 0.3489, 0.9168], ["Ba", 0.4903, 0.2963, 0.9299], ["O", 0.1968, 0.9867, 0.9202], ["O", 0.4155, 0.6221, 0.8927], ["O", 0.9392, 0.2988, 0.8629]]}, "definitions": "The barrier for holes is the channel's valence edge less the insulator's, and that for electrons is the insulator's conduction edge less the channel's. By our own rule, the glass's valence edge passes over one filled level for every 20 anions, which in oxides usually puts it 0.2 to 0.7 eV under the highest, and with nitrogen can put it further. Its conduction edge passes over up to as many empty levels that are spread over fewer than ten atoms.", "run_times": ["r²SCAN and HSE06 on the channel's crystal (4 atoms): 11 s on 16 vCPUs (Intel Xeon).", "melt, quench and vibrations of the glass with PET-MAD, 6 runs (99 atoms): 1,516 to 2,154 s each on 4 vCPUs (AMD EPYC).", "r²SCAN relaxation of the glass in the DFT code, 6 runs (99 atoms): 281 to 821 s each on 16 vCPUs (AMD EPYC, Intel Xeon).", "levels of the glass in the DFT code, once with HSE06 and twice with dielectric-dependent PBE0, 6 runs (99 atoms): 267 to 786 s each on 16 vCPUs (AMD EPYC, Intel Xeon).", "melt and quench of the insulator on the channel with PET-MAD, 10 runs (276 atoms): 666 to 1,344 s each on 16 vCPUs (AMD EPYC, Intel Xeon).", "r²SCAN relaxation of the stack in the DFT code, 10 runs (366 atoms): 600 to 1,036 s each on 16 vCPUs (AMD EPYC, Intel Xeon)."]}